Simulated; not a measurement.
{"formula": "NaCmMo2O8", "space_group": "I-4", "property": "electric field gradients and quadrupole couplings", "method": {"name": "r²SCAN", "program": "dft", "known_error": "In our tests on 74 crystals, none a known magnet or with a U, 83 quadrupole couplings lay typically 10% from the measured ones, but small ones can be far off, and in four salts with nearly degenerate d orbitals Fe's Mössbauer splittings were mostly 1.6 to 3 times too large."}, "notes": ["The gradients are for atoms at rest. Vzz is the tensor's principal value of largest size. A coupling is the size of eQVzz/h, for the isotope's tabulated quadrupole moment Q (Stone, IAEA, INDC(NDS)-0833, 2021). A site's number counts its element's sites in the structure's order.", "Spin–orbit coupling is left out, which can move the gradients at and beside Cm. In our tests it moved some heavy elements' by next to nothing, and Bi's in Bi₂Se₃ by over half.", "The gradients are those of the magnetic state, whose order, uneven filling of the orbitals or slight distortion can give a site a gradient or an asymmetry that the structure's symmetry forbids. Where it makes a site's atoms differ, the largest is given. An NQR line leaves out the hyperfine field of that order, which would split it.", "The remaining notes are on the crystal's structure and ground state.", "Nearly all the compounds of Cm from which the hull is built are copies of like elements' compounds, so a missing competing phase is likelier than usual.", "In a wide-gap oxide of Ti, V, Nb, Ta, Mo or W, the gap in r²SCAN is typically 0 to 15% below the measured edge of absorption, by our tests.", "With spin–orbit coupling a gap in r²SCAN is usually too narrow, so it needn't be nearer the real one than the gap without.", "r²SCAN can choose the wrong magnetic order, or give one to a crystal that really has none."], "values": {"sites": {"Na": {"Vzz_1e21_V_per_m2": -0.32, "asymmetry": 0.0, "Vzz_axis": "along c", "isotope": "23Na", "quadrupole_coupling_size_MHz": 0.808, "highest_NQR_line_MHz": 0.404}, "Cm": {"Vzz_1e21_V_per_m2": null}, "Mo1": {"Vzz_1e21_V_per_m2": 2.38, "asymmetry": 0.0, "isotope": "95Mo", "quadrupole_coupling_size_MHz": 1.27, "highest_NQR_line_MHz": 0.38}, "Mo2": {"Vzz_1e21_V_per_m2": 9.56, "asymmetry": 0.0, "isotope": "95Mo", "quadrupole_coupling_size_MHz": 5.09, "highest_NQR_line_MHz": 1.53}, "O1": {"Vzz_1e21_V_per_m2": 2.96, "asymmetry": 0.27, "isotope": "17O", "quadrupole_coupling_size_MHz": 1.84, "highest_NQR_line_MHz": 0.543}, "O2": {"Vzz_1e21_V_per_m2": 2.77, "asymmetry": 0.46, "isotope": "17O", "quadrupole_coupling_size_MHz": 1.71, "highest_NQR_line_MHz": 0.495}}}, "structure": {"cell": {"a": 5.263, "c": 11.435}, "sites": [["Na", "2a", 0, 0, 0], ["Cm", "2c", 0, 0.5, 0.25], ["Mo", "2b", 0, 0, 0.5], ["Mo", "2d", 0, 0.5, 0.75], ["O", "8g", 0.1442, 0.2392, 0.4128], ["O", "8g", 0.1541, 0.7416, 0.8321]], "relaxed_in": "r²SCAN", "starting_structure": "a guess, made by putting other elements into another crystal's structure, with its cell estimated from like compounds, by learned potentials and a fit to DFT's volumes"}, "ground_state": {"method": "r²SCAN", "program": "dft", "energy_above_hull_meV_per_atom": 0, "magnetic_order": "antiferromagnetic"}, "notes_on_the_results": {"notes": ["In 10²¹ V/m², Vzz comes out as −18.3 (asymmetry 0.00) at Cm. That isn't given as a value, since the f shell may be partly filled, and this calculation can't be relied on for which of its orbitals are filled."]}, "run_times": {"this_property": ["r²SCAN single point with electric field gradients (24 atoms, 128 k-points, spin-polarised): 70 s on 16 vCPUs (Intel Xeon)."]}}